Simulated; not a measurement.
{"formula": "AgPb2Br5", "space_group": "C2/c", "property": "phonon spectrum", "method": {"name": "harmonic phonons by finite displacements in r²SCAN+rVV10", "program": "The DFT code for the forces and phonopy 4.13 for the interpolation, with our own scripts for the force constants and sums", "known_error": "In our tests of r²SCAN on insulators without moments, the highest optical frequency at Γ, without any longitudinal shift, was typically 1.3% from the measured one (91 crystals) and the entropy at 298 K 1.2% (62), with nine in ten within about 6 and 4%, but one soft polar mode was 30% too low."}, "notes": ["The force constants are from frozen waves at 6 distinct wavevectors, on a superlattice that is at least 14 Å across.", "The LO–TO splitting is from Born charges and ε∞ found by perturbation theory with r²SCAN.", "The optical frequencies at Γ are without the shift of the longitudinal modes.", "The sums over the modes are given whether or not the crystal survives to each temperature, and leave out anharmonicity and thermal expansion.", "An instability between the calculated wavevectors could be missed, as could a weak one to a uniform strain.", "The Debye temperature is that of a Debye spectrum with the same mean frequency, and can lie far from the usual one, which rests on the sound waves.", "The dispersion's lines are in the reciprocal axes of the conventional cell, and run from Γ up to the wave that doubles the primitive cell. A point with * is interpolated, which is least sure for the lowest branches, and can make a real mode imaginary. At ζ = 0 the longitudinal modes have their shift for that direction.", "Wavevectors q are in the reciprocal axes of the conventional cell.", "The vibrations are calculated without spin–orbit coupling, which can shift them with such heavy atoms.", "The remaining notes are on the crystal's structure and ground state.", "r²SCAN+rVV10 puts Cu's and Ag's filled d levels too high, so such a compound's gap is typically 1 to 2 eV too narrow, and can close.", "With spin–orbit coupling a gap in r²SCAN+rVV10 is usually too narrow, so it needn't be nearer the real one than the gap without."], "structure": {"cell": {"a": 16.569, "b": 7.035, "c": 7.978, "beta": 96.23}, "sites": [["Ag", "4c", 0.25, 0.25, 0], ["Pb", "8f", 0.1041, 0.231, 0.566], ["Br", "4e", 0, 0.0761, 0.25], ["Br", "8f", 0.0873, 0.3811, 0.9235], ["Br", "8f", 0.2212, 0.0876, 0.3176]], "relaxed_in": "r²SCAN+rVV10", "starting_structure": "a measured one from the Crystallography Open Database"}, "values": {"has_imaginary_modes": false, "highest_frequency_cm-1": 155, "optical_frequencies_at_gamma_cm-1": [26, 27, 30, 32, 34, 36, 36, 44, 44, 47, 49, 49, 54, 58, 60, 61, 66, 71, 71, 77, 78, 83, 85, 87, 87, 88, 89, 90, 91, 93, 104, 104, 106, 106, 110, 114, 115, 123, 124, 130, 132, 132, 137, 139, 139], "highest_longitudinal_frequency_at_gamma_cm-1": 155, "frequencies_at_zone_boundary_cm-1": {"q = (1, 0, 1/2)": [16, 16, 28, 28, 31, 31, 34, 34, 41, 41, 44, 44, 55, 55, 62, 62, 63, 63, 65, 65, 73, 73, 75, 75, 77, 77, 84, 84, 87, 87, 96, 96, 101, 101, 102, 102, 110, 110, 117, 117, 124, 124, 136, 136, 138, 138, 143, 143], "q = (1/2, 1/2, 0)": [16, 19, 23, 24, 25, 30, 32, 38, 44, 47, 47, 49, 50, 52, 59, 59, 63, 64, 66, 67, 68, 71, 73, 77, 80, 80, 84, 85, 88, 91, 92, 92, 96, 98, 100, 104, 111, 113, 114, 116, 123, 124, 130, 133, 137, 138, 148, 150], "q = (1, 0, 0)": [17, 22, 23, 24, 25, 28, 34, 35, 36, 40, 41, 47, 51, 53, 55, 57, 57, 60, 69, 70, 72, 74, 77, 79, 81, 84, 88, 89, 91, 91, 92, 93, 95, 99, 103, 106, 110, 115, 120, 121, 126, 128, 130, 132, 134, 138, 140, 141], "q = (1/2, 1/2, 1/2)": [19, 20, 24, 26, 26, 30, 32, 32, 34, 37, 40, 43, 44, 52, 52, 58, 62, 64, 67, 68, 70, 71, 75, 77, 78, 81, 85, 87, 88, 91, 91, 96, 98, 99, 105, 108, 110, 111, 114, 122, 123, 126, 131, 132, 135, 138, 140, 145], "q = (0, 0, 1/2)": [23, 23, 25, 25, 29, 29, 33, 33, 45, 45, 50, 50, 52, 52, 58, 58, 61, 61, 66, 66, 69, 69, 73, 73, 83, 83, 84, 84, 92, 92, 94, 94, 105, 105, 107, 107, 110, 110, 113, 113, 118, 118, 137, 137, 139, 139, 146, 146]}, "dispersion_cm-1": {"(ζ, 0, 0)": {"ζ = 0": [0, 0, 0, 26, 30, 30, 32, 34, 36, 38, 44, 47, 49, 49, 54, 58, 60, 61, 66, 71, 71, 77, 78, 78, 83, 87, 87, 88, 89, 90, 91, 93, 104, 104, 106, 106, 111, 114, 115, 123, 124, 129, 130, 132, 134, 137, 139, 140], "ζ = 1/2*": [12, 13, 23, 26, 27, 31, 31, 33, 35, 39, 39, 46, 49, 54, 54, 57, 61, 64, 67, 68, 73, 75, 78, 79, 84, 86, 87, 87, 89, 89, 90, 93, 100, 103, 104, 108, 109, 115, 118, 122, 126, 128, 128, 133, 135, 137, 140, 140], "ζ = 1": [17, 22, 23, 24, 25, 28, 34, 35, 36, 40, 41, 47, 51, 53, 55, 57, 57, 60, 69, 70, 72, 74, 77, 79, 81, 84, 88, 89, 91, 91, 92, 93, 95, 99, 103, 106, 110, 115, 120, 121, 126, 128, 130, 132, 134, 138, 140, 141]}, "(0, ζ, 0)": {"ζ = 0": [0, 0, 0, 26, 27, 30, 32, 34, 36, 36, 44, 45, 47, 49, 50, 54, 60, 61, 66, 71, 71, 77, 78, 80, 83, 85, 87, 88, 88, 89, 91, 93, 101, 104, 106, 106, 109, 114, 115, 121, 123, 124, 130, 132, 132, 139, 139, 155], "ζ = 1/2*": [18, 20, 21, 23, 27, 28, 35, 38, 40, 44, 45, 49, 54, 55, 57, 57, 62, 66, 67, 68, 69, 69, 77, 77, 78, 80, 82, 88, 88, 90, 92, 92, 94, 96, 100, 105, 112, 112, 114, 116, 124, 125, 129, 133, 136, 138, 148, 150], "ζ = 1": [17, 22, 23, 24, 25, 28, 34, 35, 36, 40, 41, 47, 51, 53, 55, 57, 57, 60, 69, 70, 72, 74, 77, 79, 81, 84, 88, 89, 91, 91, 92, 93, 95, 99, 103, 106, 110, 115, 120, 121, 126, 128, 130, 132, 134, 138, 140, 141]}, "(0, 0, ζ)": {"ζ = 0": [0, 0, 0, 26, 28, 30, 32, 34, 36, 36, 44, 45, 49, 49, 51, 54, 58, 60, 66, 71, 71, 75, 78, 83, 85, 87, 87, 88, 89, 90, 91, 93, 104, 104, 105, 106, 107, 111, 115, 123, 124, 129, 130, 132, 136, 137, 139, 154], "ζ = 1/4*": [14, 14, 23, 28, 29, 29, 33, 34, 38, 39, 42, 49, 50, 53, 53, 56, 60, 60, 62, 71, 71, 74, 76, 79, 83, 84, 85, 87, 89, 91, 94, 97, 99, 103, 107, 108, 108, 110, 114, 116, 119, 127, 135, 135, 137, 138, 141, 152], "ζ = 1/2": [23, 23, 25, 25, 29, 29, 33, 33, 45, 45, 50, 50, 52, 52, 58, 58, 61, 61, 66, 66, 69, 69, 73, 73, 83, 83, 84, 84, 92, 92, 94, 94, 105, 105, 107, 107, 110, 110, 113, 113, 118, 118, 137, 137, 139, 139, 146, 146]}}, "density_of_states": {"bin_width_cm-1": 10, "percent_of_modes": [0, 3, 8, 8, 7, 8, 8, 9, 10, 9, 7, 7, 5, 8, 4, 0]}, "mean_frequency_cm-1": 79, "mean_frequency_by_element_cm-1": {"Ag": 65, "Pb": 51, "Br": 93}, "debye_temperature_of_the_mean_frequency_K": 151, "widest_gap_cm-1": 0, "zero_point_energy_meV_per_atom": 14.7, "vibrational_free_energy_meV_per_atom": {"50 K": 12, "100 K": 1, "200 K": -36, "298 K": -85, "600 K": -280, "1000 K": -599}, "vibrational_entropy_J_per_K_mol_atoms": {"50 K": 13.2, "100 K": 26.8, "200 K": 43.0, "298 K": 52.7, "600 K": 70.0, "1000 K": 82.7}, "isochoric_heat_capacity_J_per_K_mol_atoms": {"50 K": 16.4, "100 K": 22.1, "200 K": 24.2, "298 K": 24.6, "600 K": 24.9, "1000 K": 24.9}, "isochoric_specific_heat_at_298_K_J_per_g_K": 0.213, "mean_on_site_force_constant_N_per_m": {"Ag": 35, "Pb": 43, "Br": 45}, "rms_displacement_along_one_axis_at_298_K_Å": {"Ag": 0.199, "Pb": 0.18, "Br": 0.152}, "rms_displacement_along_one_axis_at_0_K_Å": {"Ag": 0.057, "Pb": 0.047, "Br": 0.053}, "rms_displacement_by_axis_at_298_K_Å": {"Ag": {"a": 0.226, "b": 0.195, "c": 0.177}, "Pb": {"a": 0.205, "b": 0.172, "c": 0.16}, "Br": {"a": 0.144, "b": 0.159, "c": 0.152}}}, "ground_state": {"method": "r²SCAN+rVV10", "program": "dft", "energy_above_hull_meV_per_atom": 0, "magnetic_order": "none"}, "notes_on_the_results": {"notes": ["The zone's boundary is listed only where a wave doubles the cell. The softest mode there has 83% of its kinetic energy on Pb and 14% on Br. Pb moves furthest.", "The spectrum has no gap wider than 6 cm⁻¹."]}, "run_times": {"this_property": ["r²SCAN+rVV10 single point, 118 runs: from 6 s (16 atoms, 48 k-points) to 32 s (32 atoms, 24 k-points) on 16 vCPUs, summing to 41 min.", "r²SCAN DFPT permittivity and Born charges with their ground state (16 atoms, 36 k-points, further k-points of its own for the field's response): 25 s on 16 vCPUs (AMD EPYC).", "phonopy, phonon spectrum and thermal properties from given force constants (16 atoms): 6 s on 4 vCPUs (Intel Xeon).", "phonopy, phonon density of states from given force constants (16 atoms): 3 s on 4 vCPUs (Intel Xeon).", "phonopy, phonon dispersion from given force constants (16 atoms): 2 s on 4 vCPUs (Intel Xeon).", "Together these used 11 vCPU-hours."]}}